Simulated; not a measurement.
{"formula": "ScTiO3", "space_group": "R-3", "property": "infrared spectrum", "method": {"name": "r²SCAN+U (U = 1.4 eV on Ti), from the harmonic vibrations at Γ and the Born charges, with those charges from Berry phases, and with the electronic permittivity in HSE06", "program": "dft", "known_error": "In our tests of r²SCAN on 200 measured infrared and Raman lines of 41 crystals, half of the frequencies were within 1.6% and nine in ten within 7%, soft ones worst, but no intensity was compared with a measurement; none of those tests was on a magnet."}, "notes": ["In our tests HSE06's electronic permittivity was 5% below the measured one in MnO, and 7 to 25% below PBEsol+U's in four oxides.", "By symmetry, the optical modes are 5Ag + 5Eg, seen in Raman spectra alone; and 4Au + 4Eu, seen in infrared spectra alone.", "Only a few kinds of bond are examined in naming a mode's motion, so it may also stretch others.", "An imaginary frequency means that in r²SCAN+U the crystal would distort along that vibration.", "The lines are at their harmonic, transverse frequencies, and a negative one is imaginary. Stability away from Γ wasn't calculated. Intensities are areas, averaged over directions and for a mole of the formula as it's written. A relative one has the largest as 100, and is null where symmetry forbids the line. Brackets give the direction of the field that is absorbed. Only the main shares of the kinetic energy are given.", "The remaining notes are on the crystal's structure and ground state.", "r²SCAN+U can choose the wrong magnetic order, or give one to a crystal that really has none.", "A U can give moments to a compound with one d electron that really has none, as it does the metal SrVO₃, and VO₂, whose ions really pair."], "caution": "Some of these results are doubtful; see the notes after them.", "values": {"infrared_active_lines": 8, "strongest_line_cm-1": null, "as_calculated_for_the_unstable_structure": {"strongest_line_cm-1": null, "its_intensity_km_per_mol": null, "total_intensity_km_per_mol": 7044, "highest_polar_longitudinal_frequency_cm-1": 725, "lines": [{"frequency_cm-1": -291, "symmetry": "Eu (⊥ c)", "relative_intensity": 100, "raman_active": false, "kinetic_energy": "O 80%, Ti 17%", "motion": "stretches Ti–O and Sc–O"}, {"frequency_cm-1": 200, "symmetry": "Ag", "relative_intensity": null, "raman_active": true, "kinetic_energy": "Ti 63%, Sc 36%"}, {"frequency_cm-1": 230, "symmetry": "Eg", "relative_intensity": null, "raman_active": true, "kinetic_energy": "Ti 49%, O 29%, Sc 22%"}, {"frequency_cm-1": 255, "symmetry": "Ag", "relative_intensity": null, "raman_active": true, "kinetic_energy": "Sc 62%, Ti 35%"}, {"frequency_cm-1": 269, "symmetry": "Eu (⊥ c)", "relative_intensity": 8, "raman_active": false, "kinetic_energy": "Sc 58%, Ti 33%"}, {"frequency_cm-1": 299, "symmetry": "Eg", "relative_intensity": null, "raman_active": true, "kinetic_energy": "O 96%"}, {"frequency_cm-1": 304, "symmetry": "Au (∥ c)", "relative_intensity": 35, "raman_active": false, "kinetic_energy": "O 68%, Sc 26%", "motion": "stretches Sc–O"}, {"frequency_cm-1": 330, "symmetry": "Eg", "relative_intensity": null, "raman_active": true, "kinetic_energy": "O 37%, Sc 34%, Ti 29%"}, {"frequency_cm-1": 375, "symmetry": "Ag", "relative_intensity": null, "raman_active": true, "kinetic_energy": "O 99%"}, {"frequency_cm-1": 387, "symmetry": "Eu (⊥ c)", "relative_intensity": 63, "raman_active": false, "kinetic_energy": "O 82%", "motion": "stretches Ti–O"}, {"frequency_cm-1": 388, "symmetry": "Eg", "relative_intensity": null, "raman_active": true, "kinetic_energy": "Sc 42%, O 40%, Ti 18%"}, {"frequency_cm-1": 391, "symmetry": "Au (∥ c)", "relative_intensity": 2, "raman_active": false, "kinetic_energy": "Ti 47%, Sc 42%"}, {"frequency_cm-1": 447, "symmetry": "Au (∥ c)", "relative_intensity": 28, "raman_active": false, "kinetic_energy": "O 86%", "motion": "stretches Ti–O"}, {"frequency_cm-1": 452, "symmetry": "Eu (⊥ c)", "relative_intensity": 20, "raman_active": false, "kinetic_energy": "O 96%", "motion": "stretches Sc–O and Ti–O"}, {"frequency_cm-1": 464, "symmetry": "Ag", "relative_intensity": null, "raman_active": true, "kinetic_energy": "O 98%", "motion": "stretches Sc–O and Ti–O"}, {"frequency_cm-1": 531, "symmetry": "Eg", "relative_intensity": null, "raman_active": true, "kinetic_energy": "O 98%", "motion": "stretches Sc–O and Ti–O"}, {"frequency_cm-1": 578, "symmetry": "Au (∥ c)", "relative_intensity": 0, "raman_active": false, "kinetic_energy": "O 100%", "motion": "stretches Ti–O and Sc–O"}, {"frequency_cm-1": 637, "symmetry": "Ag", "relative_intensity": null, "raman_active": true, "kinetic_energy": "O 100%", "motion": "stretches Sc–O and Ti–O"}]}}, "structure": {"cell": {"a": 5.281, "c": 13.923}, "sites": [["Sc", "6c", 0, 0, 0.1443], ["Ti", "6c", 0, 0, 0.3501], ["O", "18f", 0.005, 0.3061, 0.2522]], "relaxed_in": "r²SCAN+U (U = 1.4 eV on Ti)", "starting_structure": "a calculated one from the Alexandria database"}, "ground_state": {"method": "r²SCAN+U", "program": "dft", "energy_above_hull_meV_per_atom": 33, "magnetic_order": "antiferromagnetic"}, "notes_on_the_results": {"notes": ["The mode at 291i cm⁻¹ would give the strongest line if its frequency were real. No line or strength counts as a value, since the structure is unstable.", "The Born charges, as means over directions and each element's atoms, are 4.20 for Sc, 4.12 for Ti and −2.77 for O. A line's dipole needn't follow from the mean Born charges, since their principal values run from 2.76 to 4.80 for Ti and from −4.02 to −1.65 for O."]}, "run_times": {"this_property": ["r²SCAN+U finite-difference Γ-point phonons with their ground state (20 atoms, 108 k-points, spin-polarised): 21 min on 16 vCPUs (AMD EPYC 9R45).", "r²SCAN+U single point with Berry-phase polarisation, 3 runs (20 atoms, 7×7×7 k-mesh, spin-polarised): 16 to 45 s each on one H100 GPU, summing to 1.7 min.", "r²SCAN+U single point with Berry-phase polarisation, 8 runs (20 atoms, 7×7×7 k-mesh, spin-polarised): 3.4 to 6.9 min each on 16 vCPUs (AMD EPYC), summing to 46 min.", "HSE06 single point (20 atoms, 32 k-points, spin-polarised): 84 s on 16 vCPUs (AMD EPYC).", "HSE06 DFPT permittivity and Born charges with their ground state (20 atoms, 32 k-points, spin-polarised): 24 min on 32 vCPUs (Intel Xeon).", "Together these used 31 vCPU-hours and 1.7 min of an H100."]}}